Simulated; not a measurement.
{"formula": "ZnC2H6", "space_group": "P2_1/c", "property": "band gap under pressure", "method": {"name": "r²SCAN+rVV10, from cells of slightly less and more volume with the shape and atoms relaxed, at 0 K", "program": "dft", "known_error": "In our tests of r²SCAN on nine mostly stiff crystals without moments, the gap's dE/d ln V was on average 1.0 eV from the measured one and its dE/dP 7 meV per GPa, though a soft crystal's error per GPa can be many times that."}, "notes": ["Its molecules, chains or layers are only weakly bound to one another, so the modulus, and any slope per GPa, is rough.", "The remaining notes are on the crystal's structure and ground state.", "In a crystal of molecules, the gap in r²SCAN+rVV10 was typically 35 to 45% narrower than by G₀W₀ in our tests."], "caution": "Some of these results are doubtful; see the notes after them.", "structure": {"cell": {"a": 3.822, "b": 6.676, "c": 7.662, "beta": 122.2}, "sites": [["Zn", "2a", 0, 0, 0], ["C", "4e", 0.1254, 0.1962, 0.2103], ["H", "4e", 0.1408, 0.713, 0.2736], ["H", "4e", 0.1916, 0.1576, 0.6696], ["H", "4e", 0.3898, 0.1496, 0.3598]], "relaxed_in": "r²SCAN+rVV10", "starting_structure": "a calculated one from the Materials Project"}, "values": {"gap_slope_with_pressure_meV_per_GPa": -105, "gap_slope_with_log_volume_eV": 1.12, "least_direct_gap_slope_with_log_volume_eV": -0.2, "hydrostatic_bulk_modulus_GPa": 10.7}, "ground_state": {"method": "r²SCAN+rVV10", "program": "dft", "energy_above_hull_meV_per_atom": 156, "band_gap_eV": 4.64, "magnetic_order": "none"}, "notes_on_the_results": {"notes": ["With 2% less and more volume (steps of 0.02 in ln V), and the shape and atoms relaxed, the pressure changes by +0.22 and −0.20 GPa, which is a bulk modulus of 10.7 GPa. Each 1% of volume changes a by 0.37%, b by 0.19% and c by 0.35%, and the angles too.", "The r²SCAN+rVV10 gap changes by −23 meV when squeezed and by +22 meV when stretched, so dE/d ln V is 1.12 eV and dE/dP is −105.3 meV per GPa.", "The least direct gap changes by +3 meV when squeezed and by −5 meV when stretched, so its dE/d ln V is −0.20 eV and its dE/dP is 18.7 meV per GPa.", "A slope of under 1 eV in the volume is within the method's error, so even its sign is unsure."]}, "run_times": {"this_property": ["r²SCAN+rVV10 relaxation in a fixed cell, 9 runs (18 atoms, 224 k-points): from 7 s (1 step) to 21 s (6 steps) on 16 vCPUs (Intel Xeon), summing to 1.7 min.", "r²SCAN+rVV10 single point with band energies, 3 runs (18 atoms): from 4 s (54 k-points, bands at 50 k-points) to 7 s (60 k-points, bands at 50 k-points) on 16 vCPUs (Intel Xeon), summing to 16 s.", "Together these used 31 vCPU-minutes."]}}